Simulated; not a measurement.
{"formula": "NiTi4(PO4)6", "space_group": "R-3", "property": "electric field gradients and quadrupole couplings", "method": {"name": "r²SCAN+U (U = 2.4 eV on Ni and 1.4 eV on Ti)", "program": "our DFT code", "known_error": "In our tests on 74 crystals, none a known magnet or with a U, 83 quadrupole couplings lay typically 10% from the measured ones, but small ones can be far off, and in four salts with nearly degenerate d orbitals Fe's Mössbauer splittings were mostly 1.6 to 3 times too large."}, "notes": ["The gradients are for atoms at rest. Vzz is the tensor's principal value of largest size. A coupling is the size of eQVzz/h, for the isotope's tabulated quadrupole moment Q (Stone, IAEA, INDC(NDS)-0833, 2021). A site's number counts its element's sites in the structure's order.", "The gradient at Ni is less sure than the known error says. In our repeats of gradients over 0.3 × 10²¹ V/m² that passed our other checks, our DFT code's and VASP's sizes differed by over a quarter at 17 of 48 sites of Ni and 12 of 44 of Ir, against 4% of all others.", "The gradients are those of the magnetic state, whose order, uneven filling of the orbitals or slight distortion can give a site a gradient or an asymmetry that the structure's symmetry forbids. Where it makes a site's atoms differ, the largest is given. An NQR line leaves out the hyperfine field of that order, which would split it.", "The remaining notes are on the crystal's structure and ground state.", "In our tests on oxides of divalent Mn or Ni, the gap in r²SCAN with a U was mostly too narrow, by up to 1.8 eV.", "r²SCAN+U can choose the wrong magnetic order, or give one to a crystal that really has none."], "caution": "The crystal's structure or ground state is in some doubt; see the notes after the results.", "structure": {"cell": {"a": 8.578, "c": 20.483}, "sites": [["Ni", "3a", 0, 0, 0], ["Ti", "6c", 0, 0, 0.1456], ["Ti", "6c", 0, 0, 0.3692], ["P", "18f", 0.0084, 0.2927, 0.7458], ["O", "18f", 0.0072, 0.1901, 0.6859], ["O", "18f", 0.0136, 0.1931, 0.8079], ["O", "18f", 0.0298, 0.8454, 0.9246], ["O", "18f", 0.0189, 0.1958, 0.4196]], "relaxed_in": "r²SCAN+U (U = 2.4 eV on Ni and 1.4 eV on Ti)", "starting_structure": "a calculated one from the Open Quantum Materials Database"}, "values": {"sites": {"Ni": {"Vzz_1e21_V_per_m2": 0.168, "asymmetry": 0.0, "isotope": "61Ni", "quadrupole_coupling_size_MHz": 0.658, "highest_NQR_line_MHz": 0.329}, "Ti1": {"Vzz_1e21_V_per_m2": -0.34, "asymmetry": 0.0, "Vzz_axis": "along c", "isotope": "49Ti", "quadrupole_coupling_size_MHz": 2.01, "highest_NQR_line_MHz": 0.43}, "Ti2": {"Vzz_1e21_V_per_m2": 2.13, "asymmetry": 0.0, "Vzz_axis": "along c", "isotope": "49Ti", "quadrupole_coupling_size_MHz": 12.7, "highest_NQR_line_MHz": 2.73}, "P": {"Vzz_1e21_V_per_m2": -1.82, "asymmetry": 0.64}, "O1": {"Vzz_1e21_V_per_m2": 9.86, "asymmetry": 0.09, "isotope": "17O", "quadrupole_coupling_size_MHz": 6.11, "highest_NQR_line_MHz": 1.83}, "O2": {"Vzz_1e21_V_per_m2": 9.81, "asymmetry": 0.07, "isotope": "17O", "quadrupole_coupling_size_MHz": 6.07, "highest_NQR_line_MHz": 1.82}, "O3": {"Vzz_1e21_V_per_m2": 9.54, "asymmetry": 0.75, "isotope": "17O", "quadrupole_coupling_size_MHz": 5.9, "highest_NQR_line_MHz": 1.63}, "O4": {"Vzz_1e21_V_per_m2": 9.29, "asymmetry": 0.19, "isotope": "17O", "quadrupole_coupling_size_MHz": 5.75, "highest_NQR_line_MHz": 1.71}}}, "ground_state": {"method": "r²SCAN+U", "program": "our DFT code", "energy_above_hull_meV_per_atom": 2, "magnetic_order": "ferromagnetic", "kind_of_order_is_decided_in_this_method": false}, "notes_on_the_results": {"notes": ["The remaining notes are on the crystal's structure and ground state.", "The magnetic order is undecided, since the lowest states are too close to rank with confidence. The spins lie 8.4 Å or more apart and hardly couple, so they would be paramagnetic at all but the lowest temperatures."]}, "run_times": {"this_property": ["Our DFT code, r²SCAN+U single point with electric field gradients (35 atoms, 98 k-points, spin-polarised): 40 s on 16 vCPUs (AMD EPYC)."]}}